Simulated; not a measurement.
{"material": "amorphous Hf₅₁Ba₂₈Ti₂₁ oxide", "nominal_atomic_percent": {"Ba": 10.29, "Hf": 18.75, "O": 63.24, "Ti": 7.72}, "how_its_cells_were_made": "The learned potential PET-MAD-S 1.6 cooled 6 melts of about 101 atoms (starting temperature 4300 to 4500 K) at 95 to 99 K/ps, with its pressure corrected to DFT's, to 45% of their starting temperature, and then to 300 K in a few ps. VASP, in r²SCAN+rVV10 without spin, then relaxed each glass's atoms and volume at 0 K. Springs kept the hot anions from pairing. So fast a quench leaves more disorder than a real glass has, and the composition may really crystallise or unmix.", "cell": "Number 1 of 6. One cell's values scatter about the glass's.", "atoms_in_the_cell": {"Ba": 10, "Hf": 19, "O": 64, "Ti": 8}, "structure": {"method": "A learned potential's quench, last relaxed in r²SCAN+rVV10 by our DFT code.", "cubic_cell_side_angstrom": 11.431, "positions_angstrom": {"Ba": [[2.49, 8.85, 8.42], [0.76, 7.51, 11.18], [7.12, 5.45, 1.93], [5.07, 7.02, 5.45], [7.59, 9.8, 4.28], [1.18, 9.0, 4.28], [8.18, 2.45, 10.16], [0.95, 1.41, 3.17], [3.94, 3.07, 0.71], [8.76, 6.07, 9.29]], "Hf": [[5.05, 1.93, 4.65], [0.26, 3.74, 0.64], [0.14, 3.08, 8.95], [1.18, 5.73, 2.95], [5.46, 3.52, 7.69], [2.72, 4.79, 8.79], [5.28, 6.01, 10.34], [5.33, 0.21, 9.79], [9.72, 6.45, 4.86], [10.3, 0.58, 6.27], [2.27, 1.6, 6.98], [7.22, 0.75, 7.06], [6.6, 9.12, 8.36], [6.37, 9.16, 0.77], [3.03, 4.33, 5.42], [4.28, 10.84, 2.71], [7.06, 1.12, 1.71], [4.3, 10.33, 6.04], [8.45, 3.77, 6.33]], "O": [[2.28, 7.23, 2.11], [4.38, 9.11, 1.41], [7.78, 3.01, 1.79], [5.91, 0.27, 5.59], [10.87, 10.55, 7.8], [3.6, 0.43, 10.78], [11.26, 4.99, 4.77], [0.21, 5.61, 1.13], [8.77, 1.93, 7.34], [1.5, 4.46, 7.15], [2.43, 11.11, 1.8], [8.18, 1.18, 3.52], [6.07, 7.29, 8.98], [9.27, 6.73, 0.68], [8.49, 4.3, 4.22], [11.01, 7.05, 3.28], [7.28, 11.11, 8.71], [0.26, 1.86, 7.15], [4.06, 5.65, 0.56], [1.39, 10.55, 10.01], [10.86, 9.08, 1.63], [2.43, 5.96, 4.57], [7.27, 4.21, 7.98], [9.84, 9.83, 10.37], [1.65, 2.8, 5.24], [6.83, 4.92, 10.75], [11.29, 11.21, 4.84], [1.33, 4.41, 10.18], [6.12, 1.33, 11.33], [5.92, 7.3, 0.43], [8.6, 0.32, 0.73], [6.08, 9.82, 10.43], [4.53, 4.14, 9.45], [1.52, 2.02, 0.37], [3.55, 0.47, 4.47], [6.12, 9.11, 6.44], [4.69, 9.57, 4.12], [11.23, 7.8, 8.61], [10.48, 2.93, 2.12], [5.15, 1.44, 2.66], [4.76, 10.34, 8.21], [4.44, 3.78, 4.16], [2.61, 11.16, 6.96], [5.78, 1.71, 8.46], [5.1, 6.72, 3.0], [10.37, 4.03, 7.5], [6.6, 2.77, 5.94], [8.51, 8.47, 8.13], [6.26, 10.68, 2.14], [8.44, 7.28, 3.55], [10.4, 8.1, 5.83], [11.32, 11.38, 0.36], [2.22, 2.47, 8.75], [10.37, 3.74, 10.5], [4.16, 5.01, 6.99], [8.31, 9.14, 1.49], [3.2, 8.67, 6.09], [10.74, 1.34, 9.52], [3.19, 6.56, 9.46], [8.6, 10.99, 6.2], [1.71, 3.91, 2.3], [8.69, 5.78, 6.4], [4.02, 2.47, 6.43], [10.12, 2.51, 5.16]], "Ti": [[1.91, 0.26, 0.1], [10.2, 8.76, 7.57], [4.11, 7.17, 1.66], [9.81, 10.37, 0.67], [11.09, 11.02, 9.7], [9.59, 7.75, 2.03], [9.0, 2.81, 3.22], [0.05, 3.65, 5.98]]}}, "density": {"method": "The volume that VASP's r²SCAN+rVV10 gave after the learned potential's quench.", "known_error": "It was 4% from the measured density (root mean square) in 45 oxide glasses and dense films.", "g_per_cm3": 6.86}, "thermal_conductivity": {"method": "Calculated by the harmonic theory of Allen and Feldman, in r²SCAN+rVV10 without spin, by our plane-wave PAW DFT code. That relaxed the cell's atoms again at its volume, to 0.003 eV/Å, and found its force constants by perturbation theory, at 500 eV and Γ. They were interpolated to 4×4×4 wavevectors, with the long-ranged forces of the Born charges. A mode's diffusivity sums its couplings to the others by the heat flux, and we gave that sum's delta function a Gaussian's standard deviation of 1 meV, which is four spacings of the lower half of the modes. The modes have Bose–Einstein statistics, and the structure is frozen at every temperature. Anharmonicity, the long free paths of sound waves, any electrons' heat and a film's interfaces are left out.", "known_error": "It usually reads low, and it failed its check on films. For about 55 bulk oxide glasses at room temperature, it gave a median 0.8 of the measured value, and 0.65 to 1.1 for eight in ten. About a quarter of those were measured as diffusivities, which we multiplied by our own heat capacities. For 19 oxide and nitride films the median was 0.8 too, but that range was 0.5 to 1.6, and it predicted the changes between one laboratory's films no better than assuming none. In–Zn and In–Ga–Zn oxides read 0.45 to 0.75, and no oxide of Hf or Zr could be checked. Other temperatures are nearly unchecked, and the cold values can be much lower still, as Si₃N₄'s was at 100 K.", "at_300_k_w_per_m_k": 0.627, "along_x_y_and_z_at_300_k_w_per_m_k": [0.631, 0.594, 0.657], "by_temperature_w_per_m_k": {"100 K": 0.334, "150 K": 0.444, "200 K": 0.525, "250 K": 0.585, "300 K": 0.627, "400 K": 0.681, "500 K": 0.712, "600 K": 0.73}}, "dielectric_response": {"method": "Perturbation theory in r²SCAN+rVV10 by our DFT code, on a shifted 2×2×2 mesh, with the ions' part from the harmonic modes at Γ. One soft mode can dominate that part in a cell.", "known_error": "These weren't themselves checked against measurements. In 356 oxide cells both constants were a median 2% above those of a method in VASP, whose static constant erred by about 25% against measured oxides. That one was 1.6 to 1.8 times too high for five of nine films with much La or Zr, and only 0.4 to 0.6 of the four highest measured constants, those of Nb₂O₅, SrTa₂O₆, LaLuO₃ and a bismuth borate.", "electronic_dielectric_constant": 3.95, "static_dielectric_constant": 18.4, "mean_born_charges_e": {"Ba": 2.84, "Hf": 4.73, "O": -2.38, "Ti": 4.23}}, "run_times": ["r²SCAN+rVV10 relaxation, perturbation theory with a field and Allen–Feldman sums in our DFT code (101 atoms): 904 s on 16 vCPUs (AMD EPYC)."]}